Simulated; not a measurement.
{"formula": "C18H12F4MnN2O6", "space_group": "P-1", "property": "electric field gradients and quadrupole couplings", "method": {"name": "r²SCAN+rVV10", "program": "dft", "known_error": "In our tests on 74 crystals, none a known magnet or with a U, 83 quadrupole couplings lay typically 10% from the measured ones, but small ones can be far off, and in four salts with nearly degenerate d orbitals Fe's Mössbauer splittings were mostly 1.6 to 3 times too large."}, "notes": ["The gradients are for atoms at rest. Vzz is the tensor's principal value of largest size. A coupling is the size of eQVzz/h, for the isotope's tabulated quadrupole moment Q (Stone, IAEA, INDC(NDS)-0833, 2021). A site's number counts its element's sites in the structure's order.", "The gradients are those of the magnetic state, whose order, uneven filling of the orbitals or slight distortion can give a site a gradient or an asymmetry that the structure's symmetry forbids. Where it makes a site's atoms differ, the largest is given. An NQR line leaves out the hyperfine field of that order, which would split it.", "Our tests had no ²H, and no ¹⁴N in a molecule. Where water or a CH₃, NH₃ or NH₄ group turns, a measured coupling is an average, and can be far smaller.", "The remaining notes are on the crystal's structure and ground state.", "Without a U, the gap in r²SCAN+rVV10 of a compound with moments on an open d shell can be several times too narrow.", "r²SCAN+rVV10 can choose the wrong magnetic order, or give one to a crystal that really has none."], "caution": "The crystal's structure or ground state is in some doubt; see the notes after the results.", "structure": {"cell": {"a": 6.893, "b": 7.869, "c": 8.135, "alpha": 93.4, "beta": 109.57, "gamma": 87.85}, "sites": [["N", "2i", 0.0023, 0.1905, 0.8024], ["H", "2i", 0.128, 0.7692, 0.6283], ["H", "2i", 0.1245, 0.3757, 0.9958], ["H", "2i", 0.1276, 0.5972, 0.8002], ["H", "2i", 0.1264, 0.9723, 0.412], ["H", "2i", 0.3428, 0.868, 0.9012], ["H", "2i", 0.3866, 0.9336, 0.0928], ["Mn", "1a", 0, 0, 0], ["C", "2i", 0.0009, 0.436, 0.5632], ["C", "2i", 0.0695, 0.7289, 0.4917], ["C", "2i", 0.0677, 0.8454, 0.3702], ["C", "2i", 0.0703, 0.3484, 0.8561], ["C", "2i", 0.0717, 0.4731, 0.7437], ["C", "2i", 0.3676, 0.1977, 0.267], ["C", "2i", 0.4343, 0.3548, 0.3871], ["C", "2i", 0.4616, 0.3518, 0.5635], ["C", "2i", 0.4738, 0.5056, 0.3254], ["O", "2i", 0.1779, 0.1673, 0.2147], ["O", "2i", 0.285, 0.8703, 0.9959], ["O", "2i", 0.5049, 0.1115, 0.2307], ["F", "2i", 0.4258, 0.2083, 0.6282], ["F", "2i", 0.4511, 0.5137, 0.1561]], "relaxed_in": "r²SCAN+rVV10", "starting_structure": "a measured one from the Crystallography Open Database"}, "values": {"sites": {"N": {"Vzz_1e21_V_per_m2": -7.61, "asymmetry": 0.26, "isotope": "14N", "quadrupole_coupling_size_MHz": 3.76, "highest_NQR_line_MHz": 3.07}, "H1": {"Vzz_1e21_V_per_m2": 2.93, "asymmetry": 0.08, "isotope": "2H", "quadrupole_coupling_size_MHz": 0.203, "highest_NQR_line_MHz": 0.156}, "H2": {"Vzz_1e21_V_per_m2": 2.84, "asymmetry": 0.07, "isotope": "2H", "quadrupole_coupling_size_MHz": 0.196, "highest_NQR_line_MHz": 0.15}, "H3": {"Vzz_1e21_V_per_m2": 2.86, "asymmetry": 0.08, "isotope": "2H", "quadrupole_coupling_size_MHz": 0.197, "highest_NQR_line_MHz": 0.152}, "H4": {"Vzz_1e21_V_per_m2": 2.77, "asymmetry": 0.06, "isotope": "2H", "quadrupole_coupling_size_MHz": 0.192, "highest_NQR_line_MHz": 0.147}, "H5": {"Vzz_1e21_V_per_m2": 3.57, "asymmetry": 0.13, "isotope": "2H", "quadrupole_coupling_size_MHz": 0.247, "highest_NQR_line_MHz": 0.193}, "H6": {"Vzz_1e21_V_per_m2": 3.27, "asymmetry": 0.16, "isotope": "2H", "quadrupole_coupling_size_MHz": 0.226, "highest_NQR_line_MHz": 0.179}, "Mn": {"Vzz_1e21_V_per_m2": -1.46, "asymmetry": 0.79, "Vzz_axis": "at 79° to its shortest bond (to O)", "isotope": "55Mn", "quadrupole_coupling_size_MHz": 11.7, "highest_NQR_line_MHz": 3.2}, "C1": {"Vzz_1e21_V_per_m2": 3.27, "asymmetry": 0.38}, "C2": {"Vzz_1e21_V_per_m2": 3.01, "asymmetry": 0.07}, "C3": {"Vzz_1e21_V_per_m2": 3.07, "asymmetry": 0.77}, "C4": {"Vzz_1e21_V_per_m2": 3.04, "asymmetry": 0.77}, "C5": {"Vzz_1e21_V_per_m2": 3.02, "asymmetry": 0.1}, "C6": {"Vzz_1e21_V_per_m2": 3.32, "asymmetry": 0.07}, "C7": {"Vzz_1e21_V_per_m2": 1.32, "asymmetry": 0.11}, "C8": {"Vzz_1e21_V_per_m2": 4.0, "asymmetry": 0.6}, "C9": {"Vzz_1e21_V_per_m2": 4.02, "asymmetry": 0.58}, "O1": {"Vzz_1e21_V_per_m2": -12.2, "asymmetry": 0.65, "isotope": "17O", "quadrupole_coupling_size_MHz": 7.57, "highest_NQR_line_MHz": 2.12}, "O2": {"Vzz_1e21_V_per_m2": -13.2, "asymmetry": 0.75, "isotope": "17O", "quadrupole_coupling_size_MHz": 8.16, "highest_NQR_line_MHz": 2.25}, "O3": {"Vzz_1e21_V_per_m2": -12.8, "asymmetry": 0.47, "isotope": "17O", "quadrupole_coupling_size_MHz": 7.92, "highest_NQR_line_MHz": 2.28}, "F1": {"Vzz_1e21_V_per_m2": 28.3, "asymmetry": 0.14}, "F2": {"Vzz_1e21_V_per_m2": 28.4, "asymmetry": 0.15}}}, "ground_state": {"method": "r²SCAN+rVV10", "program": "dft", "energy_above_hull_meV_per_atom": 283, "magnetic_order": "ferromagnetic", "kind_of_order_is_decided_in_this_method": false}, "notes_on_the_results": {"notes": ["By Löwdin's projections, Mn's d orbitals hold 5.21 electrons, and dxy + dx²−y² − (dxz + dyz)/2 − dz² is −0.01, with z along the axis of Vzz. These counts move charge from anions to cations, so they compare only between sites with like neighbours, and to about 0.03 electron. A positive imbalance makes Vzz more positive, but uneven p orbitals, which aren't counted, often outweigh it.", "The remaining notes are on the crystal's structure and ground state.", "Its volume ends 10% smaller than in the measured structure from which it began. The calculation leaves out thermal and zero-point expansion.", "The magnetic order is undecided, since the lowest states are too close to rank with confidence."]}, "run_times": {"this_property": ["r²SCAN+rVV10 single point with electric field gradients (43 atoms, 120 k-points, spin-polarised): 73 s on 16 vCPUs (AMD EPYC).", "r²SCAN+rVV10 single point (43 atoms, 120 k-points, spin-polarised): 96 s on 16 vCPUs (AMD EPYC).", "Together these used 45 vCPU-minutes."]}}